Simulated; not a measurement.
{"formula": "Rb6Au2S", "space_group": "Pnnm", "property": "orbital make-up of the electronic states", "method": {"name": "r²SCAN, with Löwdin's projections of the states", "program": "our DFT code", "known_error": "In our tests on 61 crystals, our DFT code and VASP agreed within 0.05 eV on a centre and 1 point on a share nine times in ten, but another choice of orbitals often changes a share by 10 to 60% of itself, and typically moves a centre by 0.1 eV, or by 0.3 for an early metal's d and 0.7 for a metal's p."}, "notes": ["Our DFT code projects the states on free atoms' orbitals, made orthogonal by Löwdin's method, and our own script averages over energy, so counts and shares are approximate.", "A shell's centre is the mean energy of the middle 80% of its filled states, over all its element's atoms, and its marks are the means around their 10% and 90% points. Its count includes its share of the bonds, so a formally empty shell has one too.", "Energies are from the Fermi level, and states are counted down to −12 eV, or −17 for Rb 4p and S 3p. A shell may have gaps between its marks, so its centre is a mean and needn't be a level. Weight in a distant band can pull a mark far out, and the centre too.", "Densities of states are of both spins, and are converged to about 5%, except beside narrow peaks and in dips. Those at the Fermi level are averaged over about 0.1 eV, so beside a steep edge they take in its tail.", "The empty d shell of Rb isn't projected on, though those of Ca, Sr and Ba are. So the other atoms' figures take in part of that weight, and can read up to about a fifth higher than they would beside one of those three.", "These states are calculated without spin–orbit coupling, which would split Au 5d and Rb 4p."], "caution": "Some of these results are doubtful; see the notes after them.", "structure": {"cell": {"a": 8.333, "b": 8.509, "c": 14.226}, "sites": [["Rb", "4g", 0.2079, 0.1812, 0], ["Rb", "8h", 0.2256, 0.6589, 0.1563], ["Au", "4e", 0, 0, 0.1845], ["S", "2c", 0, 0.5, 0]], "relaxed_in": "r²SCAN", "starting_structure": "a calculated one from the Alexandria database"}, "values": {"filled_shells": {"Rb 4p": {"electrons_per_atom": 6.0, "centre_eV": -12.96, "lower_mark_eV": -13.1, "upper_mark_eV": -12.8}, "Au 5d": {"electrons_per_atom": 9.9, "centre_eV": -4.02, "lower_mark_eV": -4.1, "upper_mark_eV": -4.0}, "S 3p": {"electrons_per_atom": 5.4, "centre_eV": -2.11, "lower_mark_eV": -2.2, "upper_mark_eV": -2.0}}, "states_at_the_fermi_level_per_eV_per_atom": 0.28, "mean_states_per_eV_per_atom_in_ranges_from_the_fermi_level": {"−1.5 to 0 eV": 0.15, "−0.3 to 0 eV": 0.63, "0 to 0.3 eV": 0.32, "0 to 1.5 eV": 0.6}, "shares_at_the_fermi_level_percent": {"S 3p": 2, "the rest": 98}, "states_at_the_fermi_level_per_eV_per_atom_of_its_element": {"Au 5d": 0.001, "S 3p": 0.04}}, "ground_state": {"method": "r²SCAN", "program": "our DFT code", "energy_above_hull_meV_per_atom": 75, "magnetic_order": "none"}, "notes_on_the_results": {"notes": ["Within 1.5 eV of the Fermi level the density of states, per eV and atom and averaged over about 0.1 eV, is highest (0.81) at +0.60 eV. Unaveraged, it is under 0.002, as in a gap or a very light band, from about −2.02 to −0.42 eV.", "The rest of the states lies in shells that aren't named, such as most elements' outer s, or in no orbital, as between the atoms. At the Fermi level it is so large that the named shells are a poor description. Most metals' empty p shells aren't projected on, so their neighbours' counts and shares take in part of that weight.", "The remaining notes are on the crystal's structure and ground state.", "The crystal's relaxation began in space group P2_1/c with 18 atoms in the primitive cell, and ended within 0.03 Å of the higher symmetry of space group Pnnm."]}, "run_times": {"this_property": ["Our DFT code, r²SCAN single point with density of states (18 atoms, 60 k-points, 320-point k-mesh for the density of states): 3.3 min on 16 vCPUs (Intel Xeon)."]}}